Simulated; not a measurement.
{"formula": "GaAlS3", "space_group": "Cc", "property": "Pockels effect", "method": {"name": "r²SCAN perturbation theory for χ⁽²⁾, the Raman tensors, the Born charges and the vibrations at Γ, in a clamped cell at 0 K and at low optical frequency", "program": "The DFT code, with our own scripts for combining those by Veithen, Gonze and Ghosez's formula", "known_error": "In our tests on ten bulk crystals with gaps over 1.5 eV in r²SCAN, a main entry was typically 16% from the measured one and 0.6 to 1.3 times it, but three or four times off against films of AlN and GaN, and other entries were rougher."}, "notes": ["r is in Voigt's notation, with x along a, y along b and z normal to both. Symmetry gives the entries that aren't listed, and all change sign in the inverted crystal.", "Each largest value is over all polarisations of the light and directions of the field. The field's sense, which isn't given, is the one that makes r positive, and its parts' signs follow that.", "A field E changes the refractive index n by −n³rE/2.", "The electrons' and the ions' parts are given for the six largest entries only.", "The remaining notes are on the crystal's structure and ground state.", "The gap in r²SCAN is typically 20 to 30% too narrow, by our tests."], "caution": "The crystal's structure or ground state is in some doubt; see the notes after the results.", "values": {"largest_r_pm_per_V": 1.62, "largest_n3r_pm_per_V": 17.9, "largest_n3r_over_the_permittivity_along_the_field_pm_per_V": 2.26, "of_the_largest_r": {"light_polarised": "at θ = 15° from z and φ = 0° from x", "field": "at θ = 28° from z and φ = 180° from x", "electrons_part_pm_per_V": 0.75, "ions_part_pm_per_V": 0.86, "clamped_permittivity_along_the_field": 10.9, "vibrations_that_give_most": [{"frequency_cm-1": 322, "part_pm_per_V": -0.85, "kinetic_energy": "81% on S and 16% on Ga"}, {"frequency_cm-1": 83, "part_pm_per_V": 0.82, "kinetic_energy": "66% on S and 25% on Ga"}, {"frequency_cm-1": 228, "part_pm_per_V": 0.72, "kinetic_energy": "86% on S"}]}, "of_the_largest_n3r_over_the_permittivity": {"light_polarised": "at θ = 75° from z and φ = 0° from x", "field": "at θ = 54° from z and φ = 0° from x", "refractive_index": 2.198, "r_pm_per_V": 1.52, "electrons_part_pm_per_V": 1.4, "ions_part_pm_per_V": 0.12, "clamped_permittivity_along_the_field": 7.15, "vibrations_that_give_most": [{"frequency_cm-1": 175, "part_pm_per_V": 0.55, "kinetic_energy": "58% on S, 24% on Al and 18% on Ga"}, {"frequency_cm-1": 157, "part_pm_per_V": -0.34, "kinetic_energy": "59% on S, 26% on Ga and 15% on Al"}]}, "r_pm_per_V": {"r33": -1.49, "r13": 1.39, "r42": 1.19, "r23": 1.08, "r51": 0.94, "r11": 0.65, "r21": -0.56, "r62": -0.55, "r31": 0.26, "r53": -0.26}, "electrons_parts_pm_per_V": {"r33": -0.67, "r13": 0.87, "r42": 0.74, "r23": 0.76, "r51": 0.87, "r11": 0.93}, "ions_parts_pm_per_V": {"r33": -0.82, "r13": 0.53, "r42": 0.45, "r23": 0.32, "r51": 0.08, "r11": -0.28}, "refractive_indices_for_light_polarised": {"at θ = 62° from z and φ = 0° from x": 2.195, "along b": 2.221, "at θ = 28° from z and φ = 180° from x": 2.256}}, "structure": {"cell": {"a": 11.277, "b": 6.476, "c": 7.04, "beta": 121.31}, "sites": [["Ga", "4a", 0, 0.0996, 0], ["Al", "4a", 0.1583, 0.4325, 0.4885], ["S", "4a", 0.127, 0.09, 0.3844], ["S", "4a", 0.2933, 0.4208, 0.8701], ["S", "4a", 0.4588, 0.0887, 0.3562]], "relaxed_in": "r²SCAN", "starting_structure": "a calculated one, made by putting other elements into a structure from the Materials Project or the Crystallography Open Database and relaxing it with the learned potential PET-OMat"}, "ground_state": {"method": "r²SCAN", "program": "dft", "energy_above_hull_meV_per_atom": 10, "magnetic_order": "none"}, "notes_on_the_results": {"notes": ["The electrons' response keeps r²SCAN's own gap, which is about 2.8 eV on its k-mesh, though a mesh can miss the band edges. The cell is clamped, as above its acoustic resonances, so the part that a piezoelectric strain adds is left out.", "The product n³r is largest for about the same light and field as r.", "The remaining notes are on the crystal's structure and ground state.", "The crystal lies 10 meV per atom above another structure of this formula, one built by analogy with a form of GaCrSe₃, in space group Pnma."]}, "run_times": {"this_property": ["r²SCAN DFPT Raman tensors and χ⁽²⁾ with their ground state (10 atoms, 4×4×4 k-mesh, further k-points of its own for the field's response): 2.8 min on 16 vCPUs (Intel Xeon).", "r²SCAN DFPT Γ-point phonons, permittivity and Born charges with their ground state (10 atoms, 72 k-points, further k-points of its own for the field's response): 34 s on 16 vCPUs (AMD EPYC).", "Together these used 54 vCPU-minutes."]}}